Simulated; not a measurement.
{"film": "NiSi", "face": "NiSi(010)", "precursor": "NiCl2", "co_reactants": ["SiH2Cl2"], "about": "A calculated cycle of thermal atomic layer deposition (ALD), in growth on one face of the film itself, so it says nothing of nucleation on another material. Its values are calculated, and use a measurement only where they say so. The precursor and the process may never have been tried, and volatility wasn't calculated. * marks an adsorbed species, (g) a gas and (s) a solid. Formulas show which atoms are joined, and no multiple bonds.", "caveat": "In rev-vdW-DF2's tests of this slab with Cl, CO and an adatom, a finer k-mesh than the energies' moved an energy of adsorption by up to 0.01 eV (0.9%), a wider cell (where the site was the same) by 0.05 eV (3.9%), and more held layers by 0.03 eV (2.3%), where the percentages are of those energies' mean size. Large adsorbates in the wide cell also shift the top atoms sideways, by up to 0.5 Å, which those tests don't cover. ", "series": ["Thermal ALD on NiSi(010) with SiH2Cl2, in which the metal's precursor changes", "Thermal ALD on NiSi(010) from NiCl2, in which the co-reactant changes", "Thermal ALD from NiCl2 and SiH2Cl2, in which the film or its face changes"], "conditions": "Single NiCl2 units are in equilibrium with larger molecules, which are taken to land as such units with no barrier.", "method": {"slab": "The slab was cut from the crystal at rev-vdW-DF2's lattice (a = 5.156, b = 3.364, c = 5.600 Å), and is 6.7 Å thick, with its lowest 40% of atoms held and Ni and Si outermost. In rev-vdW-DF2 its surface energy is 16% above that of the lowest face that was tried, (111), at chemical potentials midway between those of the film's equilibria with its two neighbouring solids.", "dft": "Plane-wave PAW DFT in our DFT code. Each adsorbed fragment and each step was calculated alone on a slab about 11 to 14 Å wide. Learned potentials proposed poses and paths, and rev-vdW-DF2 gave the structures and the adsorbates' harmonic vibrations. r²SCAN+rVV10, optB88-vdW and RPBE are single points on those. optB88-vdW is close kin to rev-vdW-DF2, so their agreement shows little. RPBE has no dispersion, and can leave a molecule unbound on those structures, which acts as a false barrier to its landing, so its kinetics means little for bulky precursors.", "network": "The steps were listed by rule: the loss of each ligand, the scissions of small fragments, chosen transfers of H and of ligands, and the ways to volatile products. A step outside that list may be faster. A metal complex or silane that any of our cycles doses is taken only in the pose in which it lands, even where a step makes it on the face. Some have a form that is lower by 0.2 to about 2 eV, so such a step can be far too slow.", "rates": "Harmonic transition-state theory, on the adsorbates' own modes less a saddle's lowest, with those under 50 cm⁻¹ raised to that, and ideal gases with their full entropy. There's no tunnelling, and equivalent paths count once. Diffusion and a molecule's landing in its adsorbed state are assumed to have no barrier. An atom joins or leaves a solid, with no barrier, as a bare adatom. On a flat face a lone one usually lies well above the solid, so the last ligand may leave more easily at a real step or island. A metal atom can also do so with one of the face's O, as at a kink, and in a further run with one halogen. Either can give etching, which may or may not be real. Where DFT's layers of a compound film's own elements, or of Al or Zn, gather into islands, atoms also pass straight between those and the solids, which can speed etching as well as growth, though a step's values are a lone adatom's. Other atoms first have to leave theirs.", "simulation": "Our own mean-field rate equations, with 15 sites a nm² and nothing fitted to measurements, ran from the clean face for up to 100 cycles. Residues can go on building up for thousands, so even a growth that isn't marked as still changing may later fall, or stop. By-products never return, one with a metal, Si or B but no C or H leaves no faster than its vapour pressure in that functional allows (where it isn't also a reactant, and the calculated solids and 100 Pa of O2 can make it up; RPBE's is often many powers of ten above the others', and can give false etching), and the face keeps its structure. In a cycle, residues stay on top and block the face, and a solid that their chemical potentials favour is only noted. The precursor was also run by itself, on the steps that all its cycles on this face share, and once more with its metal's carbides, nitrides, oxides and phosphides free to grow and one atomic layer of the film within reach. Any carbon of its own can also become graphite, with no barrier, in a third such run, and in no other. In those three its own O, and its N except on a nitride, are crowded as its other fragments are. No other solid has a surface of its own, so the model can miss the growth of an oxide that ends a real window. The cycles ended sooner only where they repeated exactly, or were very slow to integrate. Any others are marked as still changing if their deposit varied by over 5% plus 0.005 atoms a nm² in the last 30, unless they swing. A swing's mean can depend on the time steps. The metal and each calculated compound of the film's two elements can grow, with no barrier to nucleation or to mixing, though a bare metal atom reaches a compound only through its pure solid, and one atomic layer of the earlier film can react in each cycle, or in the whole of a reactant's run by itself. Many windows rest on that depth. Si or B that nothing takes up stays adsorbed, so its dose limits itself by assumption. Bare foreign adatoms that are under 1e-20 a site name no solid, unless the face also holds islands of them, or bare carbon chains.", "crowding": "A fragment's binding weakens as in DFT's layers of it, or of one with the same two or more atoms other than H, and steeply beyond the densest, which a small cell can make too sharp for a large ligand. Any other, and NH3, is raised by the layer's spreading pressure times its van der Waals footprint, and if it's volatile by at most its binding. Any attraction in DFT's layers is left out, unless single atoms gather into islands. A gas with a calculated vapour pressure counts as volatile above 1e-4 Pa, a sharp switch that can itself start or stop the growth. Only this cycle's own layers lend their curves, so another cycle on this face may crowd the same fragment differently. A molecule that may lie on top of the layer takes almost no room, so one that evaporates slowly can pile up past a layer. A metal complex's saddle is raised as its reactants are, and any other by the mean of its two sides. There are no hydrogen bonds between unlike species, so NH3 and H2O are hindered too much. In 5678 of our rev-vdW-DF2 calculations of a fragment or a saddle in a layer of another, made after this rule was chosen, the mean rise was 0.52 eV, and 0.80 eV by this rule, whose mean error was 0.50 eV (77% of the rises' mean size). 40% of those layers were of O, CO, Cl or F, and 75% on pure metals. A full layer can jam, since a step's products need their whole size in it, which can give a false lack of growth. Growth can be very sensitive to those sizes: making one residue 7% smaller cut one cycle's a hundredfold, and giving fragments that differ only in H their own sizes, in place of one, moved some onsets by over 200 K, in several functionals alike. The model also assumes that H crowds only H, that bare metal atoms crowd only each other, that a co-reactant's own O, N, halogen, Si, B, Al or Zn species crowd only each other (but for O beside a halide or oxide precursor), and that all the rest crowd each other. In DFT's layers those groups do crowd each other. The assumption stands in for a real layer's defects and for reactions on top of it, so the groups' amounts can add up to more than a real face holds. One further run has a single group."}, "checks_against_measurements": ["This model missed our pass mark against published processes (70% of each outcome right, and temperatures within 50 K, better than guessing their median and 75% in order). So did an earlier version, whose cases guided its changes. It ran at its own doses, on flat faces, and is fitted to no case, but wasn't built blind to any. Growth counted, self-limited or not, at any temperature that the paper tried, unless one foreign solid stayed favoured. The figures are rev-vdW-DF2's. Its new cases are too few for a pass. Of 6 processes that grew the metal, it grew it in 3, but all of those are just old cases with one more dose. In 6 that grew an oxide or a nitride, it grew no metal, but nothing else either. For 7 precursors, its temperatures of decomposition were a mean 219 K from the published ones (42% of the absolute temperature; +162 K with its sign), or 120 K (23%; +40 K) if their carbon can become graphite, against 85 K for guessing their median. Many of the published ones are only upper bounds, and one is disputed. On the old cases, which are no test of the changes, it grew the metal in 19 of the 24 that did (RPBE in 4, and rev-vdW-DF2 in 2 if every adsorbate crowds every other), and wrongly in 3 of the 11 that didn't. It was off by 78 K (16%; +58 K) in 18 lowest reported temperatures of growth, against 47 K for guessing, and by 267 K (50%; +255 K) in 8 of decomposition, or 126 K (24%; +37 K) with graphite, against 86 K. Temperatures outside 50 to 650 °C count as those ends, and without graphite 9 of the 15 precursors didn't decompose below 650 °C. Most of the processes that grew the metal burn the ligands of Ru, Rh or Ir, and none confirms the model's growth from a chloride, or of a silicide or an aluminide.", "The model also missed our pass mark on published processes for Co, Cu, Ni, Pt, W and four nitrides, with no silicide or aluminide among them. They were listed beforehand, but the model was then changed after runs on closely related cycles, and a few weren't calculated. In rev-vdW-DF2 it grew the metal in 13 of 15 that did (7 if every adsorbate crowds every other, and 4 in RPBE), though two of those were only a Cu precursor's own decomposition. The count stayed at 13 until more of nitrogen's steps were added, which made it 14, but that came after these results had been seen, so the gain is no test. It grew the metal in just 2 of 12 more that had been set aside as poorer tests. It grew a conducting nitride in 2 of 10 that did, and only from 450 °C. Of 28 that gave an oxide, another nitride or nothing, it wrongly grew the conductor in 11 (4 with that crowding), and nothing in 14. With O₂ or O₃ as the only co-reactant, all 12 processes of Co, Cu, Ni and W really gave oxides, but it gave the metal in 7. It was off by a mean 122 K (23% of the absolute temperature; +89 K with its sign) in 11 lowest reported temperatures of growth, most of all on the nitrides, against 79 K for guessing their median. In 11 temperatures of decomposition, many only bounds and none on Cu or Ni, it was off by 264 K (51%; +264 K), or 135 K (26%; +84 K) with graphite, against 66 K. Those figures count as 650 °C the 2 that didn't grow below that, and the 7 that didn't decompose (1 with graphite).", "Against the tabulated enthalpies of 26 whole reactions of 12 precursors (halides, carbonyls and RuO₄), for each molecule of precursor, the mean absolute error was 1.57 eV (47% of the mean size) in rev-vdW-DF2, 1.59 (47%) in r²SCAN+rVV10, 1.94 (57%) in optB88-vdW and 1.76 (52%) in RPBE. Every one was too far uphill in every method, so the methods' spread doesn't show this error. VASP repeated three of them in all but RPBE, and was a further 0.05 to 0.36 eV uphill (2% to 13% of the error). In rev-vdW-DF2, 93 differences between them of over 0.3 eV (5.1 on average) were 15% off, and 95% had the right sign. So rev-vdW-DF2 missed our pass mark (0.5 eV and 15%). For 3 that burn two precursors' ligands, the mean absolute error was 5.53 eV (8.9% of the mean size) in rev-vdW-DF2, 4.46 (7.1%) in r²SCAN+rVV10, 5.67 (9.1%) in optB88-vdW and 4.88 (7.8%) in RPBE. So rev-vdW-DF2 missed our pass mark (the same).", "Against 15 barriers of small molecules on Ru, Rh, Ir and NiAl, derived from measurements (three are those of functionals that match molecular beams, one of them RPBE), the mean absolute error was 0.41 eV (46% of the mean size) in rev-vdW-DF2, 0.50 (55%) in r²SCAN+rVV10, 0.35 (39%) in optB88-vdW and 0.16 (18%) in RPBE. On average rev-vdW-DF2 put the 7 from the gas 0.56 eV (77%) too low, the 5 splittings on the surface 0.29 eV (31%) too low and the 3 recombinations 0.28 eV (22%) too high. In rev-vdW-DF2, 29 differences between them of over 0.2 eV (0.87 on average) were 58% off, and 86% had the right sign. So rev-vdW-DF2 missed our pass mark (0.2 eV and 25%, with differences under 50% off and 85% right in sign). RPBE met it. Trends between faces are barely tested. No measured case had a halogen, a precursor or a large ligand, or was on Mo or a silicide.", "Against 9 binding energies of H, O and small molecules on Ru, Rh and Ir, derived from measurements, the mean absolute error was 0.33 eV (29% of the mean size) in rev-vdW-DF2, 0.49 (43%) in r²SCAN+rVV10, 0.33 (29%) in optB88-vdW and 0.29 (25%) in RPBE. In rev-vdW-DF2, all of them were too strong. RPBE's error is mostly that of NH₃ and two alkanes, which it binds too weakly or not at all. So rev-vdW-DF2 missed our pass mark (0.2 eV and 25%, with differences under 50% off and 85% right in sign). Trends between faces are barely tested. No measured case had a halogen, a precursor or a large ligand, or was on Mo or a compound."], "this_network": {"fragments": 23, "steps": {"with a saddle": 27, "with no saddle on their lowest proposed path": 1, "with an estimated top": 1, "dropped, since a fragment of theirs falls apart by itself": 1}, "layers": 7}, "how_steps_are_given": "All are for the bare face, and count from reactants that lie apart, so crowding changes them. A rate is the constant times each reactant's coverage, and a landing's is for one site at its dose's pressure. The bonds and the prefactor are rev-vdW-DF2's, and the prefactor goes with the electronic barrier at 300 °C. The lists of fastest steps rank only scissions, chosen transfers and desorption, and not additions or most other reverse steps, which may be faster.", "cycle": {"simulation": "rev-vdW-DF2's at 175 °C", "outcome": "self-limited growth; a dose converts or removes nearly all of the main solid within reach, so the amounts may depend on that assumed depth", "its last cycle's balance for each Ni atom, to two figures, without traces but with side reactions, which an endless supply of gas can make huge": "0.46 [NiCl2]2(g) + 0.086 NiCl2(g) + 7.2 SiH2Cl2(g) → 0.049 NiSi2(s) + 0.95 NiSi(s) + 0.44 SiCl4(g) + 3.2 SiHCl3(g) + 2.6 SiCl2(g) + 5.6 H2(g)", "route": "One closed route along that cycle's net flows, for one unit of NiSi. Others run beside it, so its net reaction needn't be the balance.", "net": {"reaction": "1/2 [NiCl2]2(g) + 5 SiH2Cl2(g) → NiSi(s) + 4 SiHCl3(g) + 3 H2(g)", "electronic energy, and free energy at 200, 300 and 400 °C with each gas at 1 bar, in eV": {"rev-vdW-DF2": [-3.82, -4.24, -4.3, -4.37], "r²SCAN+rVV10": [-3.49, -3.91, -3.97, -4.05], "optB88-vdW": [-3.54, -3.96, -4.02, -4.09], "RPBE": [-3.01, -3.42, -3.48, -3.56]}, "agreement": "The functionals agree on the sign at 300 °C, where they differ by up to 0.82 eV, or 21% of its mean size.", "by_other_methods": {"about": "Enthalpy at 298 K, partly from measurement. The gases and the solid's free atoms are in each method, in Gaussians, with rev-vdW-DF2's vibrations. The atoms condense by their elements' measured enthalpies of sublimation (CRC Handbook, 2000), and a compound forms from its elements in rev-vdW-DF2. It has no spin–orbit coupling, whose lowering of a heavy atom would put deposition further downhill. No rate or simulation uses it. Against the tabulated enthalpies of 12 reductions of gaseous halides and oxides by H₂, the mean absolute error was 0.46 eV (20% of the mean size) in ωB97M-V, 0.55 (23%) in ωB97M(2) and 0.35 (15%) in CCSD(T). So ωB97M-V missed our pass mark (0.5 eV and 15%). On the 26 reactions by which the slabs' methods were checked, the mean absolute error was 0.72 eV (21% of the mean size) in ωB97M-V, 0.85 (25%) in ωB97M(2) and 0.32 (9.4%) in CCSD(T). On the 3 that burn ligands, the mean absolute error was 1.68 eV (2.7% of the mean size) in ωB97M-V, 1.68 (2.7%) in ωB97M(2) and 0.32 (2.1%) in CCSD(T) (on the 1 that gave a value). No scored case had Rh or Ir. The double hybrid ωB97M(2) can break down on Ni and Co complexes: it gives 4.0 eV for Ni(CO)4 → Ni + 4 CO, over twice CCSD(T)'s 1.9. No scored case had Co.", "enthalpy_at_25_°C_eV": {"ωB97M-V": -3.51, "ωB97M(2)": -3.3}}}, "doses": [{"dose": "NiCl2", "sum": "1/2 [NiCl2]2(g) → NiCl2*", "steps": [{"step": "[NiCl2]2(g) → 2 NiCl2*", "times": "1/2", "rev-vdW-DF2": [-6.62, 0.0, 3.5, 2.4, 1.1], "r²SCAN+rVV10": [0.0], "optB88-vdW": [-6.36, 0.0, 3.4, 2.2, 0.9], "RPBE": [-4.71, 0.0, 0.0, -1.1, -2.0]}]}, {"dose": "SiH2Cl2", "sum": "NiCl2* + 5 SiH2Cl2(g) → NiSi(s) + 4 SiHCl3(g) + 3 H2(g)", "steps": [{"step": "SiH2Cl2(g) → SiH2Cl2*", "times": "5", "rev-vdW-DF2": [0.0, 4.9, 4.9, 4.8], "r²SCAN+rVV10": [-1.8, 0.0, 4.9, 4.9, 4.8], "optB88-vdW": [-1.43, 0.0, 4.9, 4.9, 4.8], "RPBE": [-0.38, 0.0, 4.7, 4.1, 3.8]}, {"step": "SiH2Cl2* → SiH2Cl* + Cl*", "times": "5", "rev-vdW-DF2": [-0.03, 10.8, 11.2, 11.5], "r²SCAN+rVV10": [0.0, 0.22, 10.3, 10.8, 11.1], "optB88-vdW": [-0.05, 0.07, 11.9, 12.1, 12.2], "RPBE": [-0.28, 0.01, 12.5, 12.6, 12.6], "bonds_at_the_saddle": "Si–Cl 3.12 Å", "log10_prefactor": 12.7}, {"step": "NiCl2* → NiCl* + Cl*", "rev-vdW-DF2": [-0.52, 0.02, 12.1, 12.1, 12.2], "r²SCAN+rVV10": [-0.62, 0.05, 11.7, 11.8, 11.9], "optB88-vdW": [-0.56, 0.0, 12.4, 12.4, 12.4], "RPBE": [-0.51, 0.02, 12.0, 12.1, 12.1], "bonds_at_the_saddle": "Ni–Cl 2.88 Å", "log10_prefactor": 12.3}, {"step": "SiH2Cl* → SiHCl* + H*", "times": "5", "rev-vdW-DF2": [-0.67, 0.26, 10.9, 11.3, 11.6], "r²SCAN+rVV10": [-0.91, 0.26, 10.9, 11.3, 11.6], "optB88-vdW": [-0.63, 0.29, 10.6, 11.1, 11.4], "RPBE": [-0.68, 0.31, 10.4, 10.9, 11.3], "bonds_at_the_saddle": "Si–H 2.59 Å", "log10_prefactor": 13.6}, {"step": "SiHCl* → SiCl* + H*", "times": "5", "rev-vdW-DF2": [-0.3, 0.27, 10.1, 10.6, 10.9], "r²SCAN+rVV10": [-0.26, 0.41, 8.6, 9.3, 9.9], "optB88-vdW": [-0.29, 0.28, 10.0, 10.5, 10.9], "RPBE": [-0.29, 0.3, 9.8, 10.3, 10.7], "bonds_at_the_saddle": "Si–H 2.17 Å", "log10_prefactor": 13.0}, {"step": "SiCl* → Cl* + Si*", "rev-vdW-DF2": [0.02, 0.48, 7.3, 8.2, 8.8], "r²SCAN+rVV10": [-0.08, 0.54, 6.7, 7.7, 8.4], "optB88-vdW": [0.05, 0.48, 7.3, 8.2, 8.8], "RPBE": [0.63, 5.7, 6.9, 7.7], "bonds_at_the_saddle": "Si–Cl 2.17 Å", "log10_prefactor": 12.4}, {"step": "NiCl* → Ni* + Cl*", "rev-vdW-DF2": [-0.16, 0.11, 11.3, 11.5, 11.7], "r²SCAN+rVV10": [-0.2, 0.12, 11.2, 11.4, 11.6], "optB88-vdW": [-0.16, 0.14, 11.0, 11.3, 11.4], "RPBE": [-0.18, 0.14, 11.0, 11.2, 11.4], "bonds_at_the_saddle": "Ni–Cl 2.29 Å", "log10_prefactor": 12.5}, {"step": "SiCl* + Cl* → SiCl2*", "times": "4", "rev-vdW-DF2": [0.75, 4.2, 5.6, 6.6], "r²SCAN+rVV10": [0.32, 0.84, 3.2, 4.8, 5.9], "optB88-vdW": [0.3, 0.71, 4.6, 6.0, 6.9], "RPBE": [0.4, 0.84, 3.3, 4.9, 5.9], "bonds_at_the_saddle": "Si–Cl 2.30 Å", "log10_prefactor": 12.2}, {"step": "SiCl2* + Cl* → SiCl3*", "times": "4", "rev-vdW-DF2": [0.71, 0.81, 3.4, 4.9, 6.0], "r²SCAN+rVV10": [0.87, 0.99, 1.6, 3.4, 4.7], "optB88-vdW": [0.66, 0.83, 3.3, 4.8, 5.9], "RPBE": [0.67, 0.98, 1.7, 3.5, 4.8], "bonds_at_the_saddle": "Si–Cl 2.67 Å", "log10_prefactor": 12.1}, {"step": "SiCl3* + H* → SiHCl3*", "times": "4", "rev-vdW-DF2": [0.49, 0.49, 6.7, 7.6, 8.2], "r²SCAN+rVV10": [0.56, 0.56, 5.9, 6.9, 7.6], "optB88-vdW": [0.56, 0.56, 6.1, 7.1, 7.8], "RPBE": [0.63, 0.63, 5.4, 6.5, 7.3], "bonds_at_the_saddle": "Si–H 1.89 Å", "log10_prefactor": 11.9}, {"step": "SiHCl3* → SiHCl3(g)", "times": "4", "rev-vdW-DF2": [1.02, 1.02, 6.6, 8.4, 9.6], "r²SCAN+rVV10": [1.24, 1.24, 4.2, 6.4, 7.9], "optB88-vdW": [0.98, 0.98, 7.0, 8.7, 9.9], "RPBE": [-0.14, 0.0, 13.0, 13.1, 13.1], "log10_prefactor": 17.3}, {"step": "2 H* → H2*", "times": "3", "rev-vdW-DF2": [0.8, 1.15, 1.7, 3.8, 5.2], "r²SCAN+rVV10": [1.01, 1.35, -0.4, 2.0, 3.7], "optB88-vdW": [0.84, 1.24, 0.8, 3.0, 4.6], "RPBE": [0.77, 1.17, 5.1], "bonds_at_the_saddle": "H–H 1.38 Å", "log10_prefactor": 13.9}, {"step": "H2* → H2(g)", "times": "3", "rev-vdW-DF2": [0.1, 0.1, 13.0, 13.1, 13.1], "r²SCAN+rVV10": [0.2, 0.2, 13.0, 13.1, 13.1], "optB88-vdW": [0.05, 0.05, 13.0, 13.1, 13.1], "RPBE": [-0.11, 0.0, 13.0, 13.1, 13.1], "log10_prefactor": 13.9}, {"step": "Ni* → Ni(s)"}, {"step": "1/2 Ni(s) + Si* → 1/2 NiSi2(s)", "times": "2"}, {"step": "NiSi2(s) → NiSi(s) + Si*"}]}]}, "competing_reactions": {"fastest_steps_of_each_reactant_and_ligand": {"NiCl2*": [{"step": "NiCl2* → NiCl* + Cl*", "values": "as above"}, {"step": "NiCl2* + Si* → NiCl* + SiCl*", "rev-vdW-DF2": [-0.54, 9.0, 9.6, 10.1], "r²SCAN+rVV10": [-0.54, 0.46, 7.7, 8.6, 9.2], "optB88-vdW": [-0.62, 0.25, 10.0, 10.4, 10.8], "RPBE": [-0.69, 0.33, 9.1, 9.8, 10.2], "bonds_at_the_saddle": "Ni–Cl 2.21 Å, Cl–Si 2.74 Å", "log10_prefactor": 12.6}, {"step": "NiCl2* + SiH3* → NiCl* + SiH3Cl*", "rev-vdW-DF2": [-0.02, 0.38, 8.1, 8.7, 9.2], "r²SCAN+rVV10": [-0.02, 8.5, 9.0, 9.4], "optB88-vdW": [-0.01, 0.42, 7.7, 8.4, 8.9], "RPBE": [-0.04, 0.48, 7.0, 7.9, 8.4], "bonds_at_the_saddle": "Ni–Cl 3.27 Å, Cl–Si 2.43 Å", "log10_prefactor": 12.1}, {"step": "NiCl2* → NiCl2(g)", "rev-vdW-DF2": [3.85, 3.85, -23.1, -16.1, -11.3], "r²SCAN+rVV10": [3.72, 3.72, -21.8, -15.0, -10.3], "optB88-vdW": [3.7, 3.7, -21.6, -14.9, -10.2], "RPBE": [2.68, 2.68, -10.8, -5.9, -2.5], "log10_prefactor": 17.7}], "SiH2Cl2*": [{"step": "SiH2Cl2* → SiH2Cl* + Cl*", "values": "as above"}, {"step": "SiH2Cl2* → SiHCl2* + H*", "rev-vdW-DF2": [-0.05, 7.4, 8.2, 8.9], "r²SCAN+rVV10": [-0.09, 0.51, 6.9, 7.9, 8.5], "optB88-vdW": [-0.07, 0.43, 7.7, 8.5, 9.1], "RPBE": [-0.05, 0.4, 8.1, 8.8, 9.4], "bonds_at_the_saddle": "Si–H 2.03 Å", "log10_prefactor": 12.4}, {"step": "SiH2Cl2* → SiH2Cl2(g)", "rev-vdW-DF2": [1.3, 4.0, 5.8], "r²SCAN+rVV10": [1.8, 1.8, -1.8], "optB88-vdW": [1.43, 1.43, 2.0, 4.6, 6.3], "RPBE": [0.38, 0.38, 13.0, 13.1, 13.1], "log10_prefactor": 17.2}]}, "the_precursor_alone": {"gases_given_off_less_taken_up_per_nm2": {"NiCl2(g)": -33, "Cl2(g)": 16, "SiCl4(g)": 7.5, "[NiCl2]2(g)": -0.13, "SiCl2(g)": 0.014}, "left_on_each_nm2": {"Ni*": 7.0, "Cl*": 0.9, "NiCl2*": 0.52}, "doubt": "On a real face they may stay, or react in another way.", "one_of_its_routes": "NiCl2(g) → Ni(s) + Cl2(g)", "steps": [{"step": "NiCl2(g) → NiCl2*", "rev-vdW-DF2": [-3.85, 0.0, 3.4, 3.8, 3.8], "r²SCAN+rVV10": [-3.72, 0.0, 3.2, 3.8, 3.8], "optB88-vdW": [-3.7, 0.0, 3.5, 3.8, 3.8], "RPBE": [-2.68, 0.0, 3.9, 3.8, 3.8]}, {"step": "NiCl2* → NiCl* + Cl*", "values": "as above"}, {"step": "NiCl* → Ni* + Cl*", "values": "as above"}, {"step": "2 Cl* → Cl2(g)", "note": "No minimum was found for Cl2*, whose pieces stand for it.", "rev-vdW-DF2": [4.39, 4.39, -31.0, -23.0, -17.4], "r²SCAN+rVV10": [4.93, 4.93, -36.7, -27.7, -21.4], "optB88-vdW": [4.44, 4.44, -31.5, -23.4, -17.7], "RPBE": [3.76, 3.76, -24.2, -17.4, -12.6], "log10_prefactor": 15.7}, {"step": "Ni* → Ni(s)", "values": "as above"}]}, "by_thermodynamics": {"about": "Each reactant's most favourable overall reaction by itself or with the film, whatever its rate, among the calculated solids and this network's gases, by rev-vdW-DF2's free energy at 300 °C.", "NiCl2": {"reaction": "2 NiSi(s) + NiCl2(g) → 3/2 Ni2Si(s) + 1/2 SiCl4(g)", "electronic energy, and free energy at 200, 300 and 400 °C with each gas at 1 bar, in eV": {"rev-vdW-DF2": [-3.32, -2.82, -2.72, -2.62], "r²SCAN+rVV10": [-3.12, -2.62, -2.52, -2.42], "optB88-vdW": [-3.21, -2.71, -2.61, -2.51], "RPBE": [-2.79, -2.29, -2.2, -2.1]}, "agreement": "The functionals agree on the sign at 300 °C, where they differ by up to 0.52 eV, or 21% of its mean size."}, "SiH2Cl2": {"reaction": "1/2 NiSi(s) + SiH2Cl2(g) → 1/2 NiSi2(s) + 1/2 SiCl4(g) + H2(g)", "electronic energy, and free energy at 200, 300 and 400 °C with each gas at 1 bar, in eV": {"rev-vdW-DF2": [-0.1, -0.29, -0.32, -0.35], "r²SCAN+rVV10": [-0.14, -0.33, -0.36, -0.39], "optB88-vdW": [-0.02, -0.21, -0.24, -0.28], "RPBE": [0.04, -0.15, -0.18, -0.21]}, "agreement": "The functionals agree on the sign at 300 °C, where they differ by up to 0.18 eV, or 65% of its mean size."}}, "decomposition_in_the_gas": {"method": "Single points in Gaussian bases in our DFT code, on PBE0-D3(BJ) structures, for the single steps that a search with the learned potential OrbMol-v2 found likeliest. Saddles have transition-state theory's rates, and bonds that break without one a ceiling, from rejoining at every collision. Surfaces, chains and routes of several steps aren't counted, and can be far faster. Against 5 measured rates of silanes' and aluminium alkyls' eliminations at high pressure, the rates were off by a mean factor of 18.1 in ωB97M-V, 19.8 in PBE0-D3(BJ) and 86.0 in r²SCAN-D4. So ωB97M-V missed our pass mark (tenfold, with differences under 50% off and 85% right in sign). No transition metal's rate was checked, nor the slowing at low pressure. These rates aren't in the simulation.", "NiCl2": {"fastest_at_400_°C": "NiCl2 → NiCl + Cl", "doubts": ["These are the rates of the route through single NiCl2 alone, and neither the vapour's rate nor a ceiling on it: at 300 °C it's mostly oligomers, which may decompose far faster by themselves.", "Some of these results are doubtful; see the notes after them."], "log10 of the calculated channels' forward rate per second at 200, 300 and 400 °C": {"ωB97M-V": [-29.8, -21.9, -16.8], "PBE0-D3(BJ)": [-31.4, -23.2, -17.9], "r²SCAN-D4": [-35.1, -26.2, -20.6], "ωB97M(2)": [-28.6, -20.9, -16.0], "CCSD(T)": [-32.5, -24.1, -18.7]}, "notes_on_the_results": {"doubts": ["The splitting of Ni2Cl4 isn't counted as decomposition. The total lacks their reactions with each other, and the oligomers' own channels."]}}, "SiH2Cl2": {"fastest_at_400_°C": "SiH2Cl2 → SiHCl + HCl", "log10 of the calculated channels' forward rate per second at 200, 300 and 400 °C": {"ωB97M-V": [-18.9, -13.3, -9.4], "PBE0-D3(BJ)": [-17.4, -12.1, -8.4], "r²SCAN-D4": [-18.2, -12.7, -8.9], "ωB97M(2)": [-19.7, -14.0, -10.0], "CCSD(T)": [-19.3, -13.6, -9.7]}}}}, "simulated_growth": {"about": "Simulated every 25 °C. Growth is the metal's atoms a nm² in the last cycle, and counts from 0.15. It's unlimited, as in chemical vapour deposition, if it's over 30 or if a dose of the precursor by itself still deposits over a quarter as much after 200 to 1,900 s of it, on the shared steps, which lack any traps or routes that this cycle's add. That deposit may then still be changing, by tenfold or more. What one reactant deposits otherwise is named at about that share, and etching is a net loss of the metal. Such rates assume an endless supply of gas. Self-limited growth needn't be saturated, since the cycle may clear the residues that stop a reactant by itself. A window is where growth is self-limited, the metal's share of the deposit is within 9 at.% of the film's, the precursor doesn't go on depositing with its residues, and no foreign solid is named. One is named only if it's favoured at the end of every dose (in unlimited growth, of the precursor's), among the elements and the incomplete set of compounds, nearly all binary, that were calculated. The face also has to hold over one atom a nm² of each of its foreign elements, even if only in whole ligands, so a solid may be favoured within a window too. Of several, the one that gains most for each of its atoms is named, though another may be more stable. Where the cycles swing, and no solid passes that test in all of them, one that passes it in over half of them is named. All four functionals put every checked deposition from a halide, a carbonyl or RuO4 too far uphill, by about half of its enthalpy's mean size, so a lack of growth, or etching, may be false even where they agree.", "doubt": "For this halide the functionals may err downhill. rev-vdW-DF2's enthalpy of NiCl2(g) → Ni(s) + Cl2(g) at 25 °C is 0.29 eV, 63% under CCSD(T)'s 0.78 (which uses the metal's measured sublimation), and optB88-vdW's is near it. So their growth, above all by the precursor alone, may be false or begin too cold. Any metal from the precursor by itself grows at this compound face's rates, though it would soon cover the face, so such growth may be false. The model doesn't let it, so any growth there may be false. Near or below the simulated amounts of Ni*, DFT's layers rebuild the face or react, so their saturation is unsure, and a real face may go on reacting. Whether rev-vdW-DF2 has a window rests on which adsorbates are assumed to crowd each other.", "rev-vdW-DF2": {"°C": [150, 200, 250, 300, 350], "Ni in a cycle": [14, 16, 16, 19, 29, 56], "Si in a cycle": [14, 21, 110], "Ni from the precursor alone": [0.006, 0.089, 0.76, 3.0, 11, 16], "where_the_layer_swings_from_cycle_to_cycle_so_that_the_last_ones'_mean_is_given": "325 °C"}, "r²SCAN+rVV10": {"outcomes": {"50 to 75 °C": "self-limited growth, off the film's composition", "100 to 150 °C": "self-limited growth; a dose converts or removes nearly all of the main solid within reach, so the amounts may depend on that assumed depth", "175 to 300 °C": "self-limited growth, off the film's composition; a dose converts or removes nearly all of the main solid within reach, so the amounts may depend on that assumed depth", "325 to 650 °C": "unlimited growth, off the film's composition; a dose converts or removes nearly all of the main solid within reach, so the amounts may depend on that assumed depth"}, "°C": [150, 200, 250, 300, 350], "Ni in a cycle": [14, 18, 18, 39], "Si in a cycle": [7.5, 18, 35, 36, 78, 81], "Ni from the precursor alone": [0, 0, 0.024, 0, 0, 0, 0]}, "optB88-vdW": {"outcomes": {"50 °C": "self-limited growth, off the film's composition", "75 to 275 °C": "self-limited growth; a dose converts or removes nearly all of the main solid within reach, so the amounts may depend on that assumed depth", "300 °C": "self-limited growth, off the film's composition; a dose converts or removes nearly all of the main solid within reach, so the amounts may depend on that assumed depth", "325 to 650 °C": "unlimited growth, off the film's composition; a dose converts or removes nearly all of the main solid within reach, so the amounts may depend on that assumed depth"}, "°C": [150, 200, 250, 300, 350], "Ni in a cycle": [13, 15, 15, 21, 41], "Si in a cycle": [13, 15, 83], "Ni from the precursor alone": [0, 0.016, 0.068, 0.3, 0.74, 2.3]}, "RPBE": {"outcomes": {"50 to 75 °C": "self-limited growth, off the film's composition", "100 to 375 °C": "self-limited growth, off the film's composition; a dose converts or removes nearly all of the main solid within reach, so the amounts may depend on that assumed depth", "400 to 550 °C": "self-limited growth; a dose converts or removes nearly all of the main solid within reach, so the amounts may depend on that assumed depth", "575 to 650 °C": "self-limited growth, off the film's composition; a dose converts or removes nearly all of the main solid within reach, so the amounts may depend on that assumed depth"}, "°C": [150, 200, 250, 300, 350], "Ni from the precursor alone": [-0.0098, -0.24, 0, 0, 0, 0, 0]}, "rev-vdW-DF2, if every adsorbate crowds every other": {"50 to 150 °C": "no growth of NiSi, with solid NiCl2 favoured", "175 to 300 °C": "unlimited growth, off the film's composition, with solid NiCl2 favoured", "325 to 350 °C": "unlimited growth, off the film's composition", "375 to 650 °C": "unlimited growth, off the film's composition; a dose converts or removes nearly all of the main solid within reach, so the amounts may depend on that assumed depth"}, "rev-vdW-DF2, if a metal atom can join or leave the film with one halogen, as at a kink": {"50 to 275 °C": "self-limited growth; a dose converts or removes nearly all of the main solid within reach, so the amounts may depend on that assumed depth", "300 °C": "self-limited growth, off the film's composition; a dose converts or removes nearly all of the main solid within reach, so the amounts may depend on that assumed depth", "325 to 650 °C": "unlimited growth, off the film's composition; a dose converts or removes nearly all of the main solid within reach, so the amounts may depend on that assumed depth"}}, "one_simulated_cycle": {"about": "Cycle 13 of rev-vdW-DF2's simulation at 175 °C, on each nm². Only the largest amounts are given.", "doses": [{"dose": "NiCl2", "gases_given_off_less_taken_up": {"[NiCl2]2(g)": -7.4, "SiCl4(g)": 7.0, "SiCl2(g)": 3.3, "SiHCl3(g)": 0.12}, "left_after_its_purge": {"Ni*": 7.0, "NiCl2*": 3.4, "Cl*": 1.6}, "change_in_solids": {"NiSi(s)": -7.0, "Ni3Si(s)": 3.8, "Ni(s)": 0.44, "NiSi2(s)": -0.36, "Ni31Si12(s)": 0.034}}, {"dose": "SiH2Cl2", "gases_given_off_less_taken_up": {"SiH2Cl2(g)": -120, "H2(g)": 91, "SiHCl3(g)": 51, "SiCl2(g)": 38, "SiH3Cl(g)": 0.36, "HCl(g)": 0.1}, "left_after_its_purge": {"SiCl*": 6.9, "Cl*": 5.3, "H*": 0.12}, "change_in_solids": {"NiSi(s)": 22, "Ni3Si(s)": -3.8, "NiSi2(s)": 1.1, "Ni(s)": -0.44, "Ni31Si12(s)": -0.034}}]}, "simulated_window_up_to_400_°C": {"r²SCAN+rVV10": "100 to 150 °C", "rev-vdW-DF2, if every adsorbate crowds every other": "none", "caveat": "Within rev-vdW-DF2's window, a long dose of the precursor by itself favours solid NiCl2. So it would condense at this pressure.", "solids_within_a_cycle": "At 175 °C rev-vdW-DF2 favours solid NiCl2 after NiCl2, by 0.22 eV an atom. The model keeps such atoms on top, for another dose to remove, so a real film may be less pure, or that solid.", "self-limited growth, without the window's other conditions": {"r²SCAN+rVV10": "50 to 300 °C"}}}